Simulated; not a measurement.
{"formula": "Ba4MnSb4", "space_group": "P4_2/nmc", "property": "Bader charges", "method": {"name": "r²SCAN+rVV10, with Bader's analysis of the density", "program": "our DFT code", "known_error": "In our tests on over 100 crystals, our DFT code's and VASP's mean charges of an element differed by 0.01 e in the median, and by about 0.3 e at most, in perchlorates, where our DFT code's match a calculation with all the electrons."}, "notes": ["A Bader charge is not an oxidation state: in a salt it's usually smaller, and in an alloy it also counts how the atoms share the space.", "Our own script averages the atoms' charges, and gives any maximum of the density on a bond between two like atoms of a non-metal or metalloid to those atoms.", "Electrons between the atoms, as in an electride, count as an atom's unless the density has a maximum there.", "The values leave out spin–orbit coupling.", "The remaining notes are on the crystal's structure and ground state.", "r²SCAN+rVV10 can give a metal moments that are too large, or that the real one lacks, and can choose the wrong order."], "values": {"mean_charges_e": {"Ba": 1.31, "Mn": 0.52, "Sb": -1.44}, "mean_basin_volumes_Å3": {"Ba": 31.3, "Mn": 15.9, "Sb": 53.8}}, "structure": {"origin_choice": 2, "cell": {"a": 9.968, "c": 7.176}, "sites": [["Ba", "8g", 0.25, 0.018, 0.5624], ["Mn", "2a", 0.75, 0.25, 0.75], ["Sb", "8g", 0.25, 0.5222, 0.0548]], "relaxed_in": "r²SCAN+rVV10", "starting_structure": "a calculated one from the Alexandria database"}, "ground_state": {"method": "r²SCAN+rVV10", "program": "our DFT code", "energy_above_hull_meV_per_atom": 101, "magnetic_order": "ferromagnetic"}, "notes_on_the_results": {"notes": ["The remaining notes are on the crystal's structure and ground state.", "Spin–orbit coupling takes the ground state's density of states at the Fermi level from 0.49 to 0.61 per eV per atom."]}, "run_times": {"this_property": ["Our DFT code, r²SCAN+rVV10 single point with Bader charges (18 atoms, 128 k-points, spin-polarised): 1.7 min on 16 vCPUs (Intel Xeon)."]}}